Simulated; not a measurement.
{"formula": "Ca2Ir3AlSi4", "space_group": "P-4m2", "property": "relaxed structure and formation energy", "method": {"name": "r²SCAN", "program": "dft", "known_error": "On alloys and other crystals with few anions or none in our tests, it missed measured formation enthalpies by 0.05 eV per atom and volumes by 1.5% on average. Its competing phases and elements may have used any of our builds. Put on one zero, their energies agreed within 0.13 meV per atom in nine of ten, but about one magnetic run in fifty ended in another state."}, "notes": ["A learned potential took the relaxation's first steps, and DFT finished it. No distortion of lower symmetry was looked for, except any that an order of spins or orbitals brings, so the crystal may be unstable against one.", "The values with spin–orbit coupling rest on a further run, with no atom moved. All the others leave it out.", "The hull is built from a list of measured and predicted phases of these elements, in the same method. Most of those were relaxed by a learned potential and then loosely by DFT, which in a few left the potential's cell as it was.", "In our tests the cohesive energies of 22 transition metals missed by 0.4 eV per atom on average, and a compound carries its elements' errors in proportion.", "The states at the Fermi level are averaged over about 0.1 eV.", "A label such as Ir1 counts that element's sites, in the structure's order.", "The formation energy is relative to fcc Ca, fcc Ir, fcc Al and diamond Si.", "Our list of phases has no other structure of this formula, so none was compared."], "values": {"formation_energy_eV_per_atom": -0.803, "energy_above_hull_meV_per_atom": 79, "cohesive_energy_eV_per_atom": 5.58, "band_gap_eV": 0.0, "states_at_fermi_level_per_eV_per_atom": 0.49, "unenhanced_sommerfeld_coefficient_mJ_per_K2_per_mol_of_atoms": 1.16, "density_g_per_cm3": 7.79, "volume_Å3_per_atom": 16.97, "magnetic_order": "none", "formation_energy_with_spin_orbit_eV_per_atom": -0.796, "band_gap_with_spin_orbit_eV": 0.0, "states_at_fermi_level_with_spin_orbit_per_eV_per_atom": 0.47, "dimensions_of_bonding": 3, "is_polar": false, "nearest_neighbours_Å": {"Ir–Si": 2.4, "Al–Si": 2.51, "Ca–Si": 3.08}, "neighbours": {"Ca": "8 Si (4 at 3.08 and 4 at 3.27 Å), 6 Ir (4 at 3.12 and 2 at 3.33 Å) and 2 Al at 3.33 Å", "Ir1": "4 Si at 2.51 Å, 4 Al at 2.85 Å and 4 Ca at 3.33 Å", "Ir2": "5 Si (4 at 2.40 and 1 at 2.43 Å) and 4 Ca at 3.12 Å", "Al": "4 Si at 2.51 Å, 4 Ir at 2.85 Å and 4 Ca at 3.33 Å", "Si1 and Si2": "4 Ir at 2.40 Å, 4 Si at 2.85 Å and 4 Ca at 3.27 Å", "Si3": "3 Ir (1 at 2.43 and 2 at 2.51 Å), 2 Al at 2.51 Å and 4 Ca at 3.08 Å"}, "shortest_distances_of_other_pairs_Å": {"Ir–Ir": 3.86}, "lowest_mixture_of_other_formulas": [{"formula": "Ca2Ir3Si5", "space_group": "C2/c", "share_of_atoms": 0.593, "formation_energy_eV_per_atom": -0.862, "structure_is_from": "Alexandria"}, {"formula": "CaIr2Si2", "space_group": "I4/mmm", "share_of_atoms": 0.222, "formation_energy_eV_per_atom": -1.022, "structure_is_by_analogy": true}, {"formula": "Ca2Ir3Al9", "space_group": "Cmcm", "share_of_atoms": 0.156, "formation_energy_eV_per_atom": -0.805}, {"formula": "CaSi", "space_group": "Cmcm", "share_of_atoms": 0.03, "formation_energy_eV_per_atom": -0.609, "structure_is_from": "the Materials Project"}], "energy_above_that_mixture_meV_per_atom": 79}, "structure": {"cell": {"a": 4.032, "c": 10.437}, "sites": [["Ca", "2g", 0, 0.5, 0.2537], ["Ir", "1a", 0, 0, 0], ["Ir", "2g", 0, 0.5, 0.6248], ["Al", "1b", 0.5, 0.5, 0], ["Si", "1c", 0.5, 0.5, 0.5], ["Si", "1d", 0, 0, 0.5], ["Si", "2g", 0, 0.5, 0.8575]], "relaxed_in": "r²SCAN", "before_relaxation": {"source": "a calculated one from the Alexandria database", "space_group": "P-4m2", "cell": {"a": 4.074, "c": 10.441}, "sites": [["Ca", "2g", 0, 0.5, 0.2539], ["Ir", "1a", 0, 0, 0], ["Ir", "2g", 0, 0.5, 0.6242], ["Al", "1b", 0.5, 0.5, 0], ["Si", "1c", 0.5, 0.5, 0.5], ["Si", "1d", 0, 0, 0.5], ["Si", "2g", 0, 0.5, 0.8579]]}}, "notes_on_the_results": {"notes": ["No lower state came from starting with parallel or opposed spins."]}, "run_times": {"relaxation_and_ground_state": ["The learned potential PET-MAD, first guess at the structure, which DFT may not use (10 atoms): 13 s on 4 vCPUs (AMD EPYC).", "r²SCAN single point, 10 runs: from 8 s (10 atoms, 196 k-points, light settings) to 37 s (20 atoms, 98 k-points, spin-polarised, light settings) on 4 vCPUs (AMD EPYC), summing to 3.2 min.", "r²SCAN single point (20 atoms, 128 k-points, spin-polarised, light settings): 23 s on 16 vCPUs (AMD EPYC).", "r²SCAN relaxation, 2 runs (10 atoms): 12 s (256 k-points, 6 steps) and 14 s (576 k-points, 5 steps) on 16 vCPUs (AMD EPYC).", "r²SCAN single point with band energies (10 atoms, 256 k-points, bands at 148 k-points): 12 s on 16 vCPUs (AMD EPYC).", "r²SCAN single point with density of states (10 atoms, 147 k-points, 1,176-point k-mesh for the density of states): 18 s on 4 vCPUs (AMD EPYC).", "r²SCAN+SOC single point with density of states (10 atoms, 147 k-points, 1,176-point k-mesh for the density of states): 35 s on 16 vCPUs (AMD EPYC).", "Together these used 40 vCPU-minutes."]}}